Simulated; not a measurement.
{"formula": "Mn3FeAs4", "space_group": "P2/m", "property": "magnetocrystalline anisotropy and orbital moments", "method": {"name": "r²SCAN with spin–orbit coupling, in the projected form, by second variation, summed by tetrahedra, without the spins' canting", "program": "dft", "known_error": "On 20 ferromagnetic metals in our tests, given their measured structures and orders, it had the measured easy direction for 16 and the anisotropy constant within a factor of two for 10, but another order can reverse its sign. r²SCAN has no unique form for spins that can tilt. On 60 random magnets with small cells, in the DFT code but with smearing, older PAW data and coarser k-meshes, the spin–orbit part in its multicollinear form, which we trust less, differed from the projected form's by a median of 21%, and had the other sign for 6."}, "notes": ["The anisotropy field is 2K/M, the magnetic hardness is √(K/μ₀M²), and the bound on the energy product is for a coercivity as large as that field.", "The anisotropy is for 0 K, and includes the dipolar energy. We haven't tested the orbital moments against measurements.", "An element's sites are numbered as they come in the structure.", "The remaining notes are on the crystal's structure and ground state.", "r²SCAN puts the magnetic metals Cr, Fe and Co too low in energy beside many of their compounds, so one that has been made can seem unstable, most of all where that element is among its competing phases.", "r²SCAN can give a metal moments that are too large, or that the real one lacks, and can choose the wrong order.", "r²SCAN's large moments on Mn made several metals' volumes over 5% too large in our tests."], "structure": {"cell": {"a": 5.545, "b": 3.749, "c": 6.441, "beta": 90.14}, "sites": [["Mn", "1a", 0, 0, 0], ["Mn", "1d", 0.5, 0, 0], ["Mn", "1f", 0, 0.5, 0.5], ["Fe", "1h", 0.5, 0.5, 0.5], ["As", "2m", 0.257, 0, 0.338], ["As", "2n", 0.2538, 0.5, 0.8309]], "relaxed_in": "r²SCAN", "starting_structure": "a calculated one from the Alexandria database"}, "values": {"anisotropy_constant_MJ_per_m3": 0.23, "anisotropy_energy_meV_per_magnetic_atom": 0.049, "easy_axis": "[0.20 0 1]", "hard_axis": "[1 0 −0.15]", "direction_is_clear_of_the_k_point_error": true, "anisotropy_field_T": 0.51, "magnetic_hardness_parameter": 0.47, "bound_on_the_energy_product_kJ_per_m3": 259, "spin_magnetisation_T": 1.15, "orbital_moments_μB": {"spins along [0.20 0 1]": {"Mn1": 0.021, "Mn2": 0.025, "Mn3": 0.025, "Fe": 0.073, "As1": 0.005, "As2": 0.005}, "spins along b": {"Mn1": 0.025, "Mn2": 0.02, "Mn3": 0.023, "Fe": 0.072, "As1": 0.005, "As2": 0.006}}}, "ground_state": {"method": "r²SCAN", "program": "dft", "energy_above_hull_meV_per_atom": 29, "magnetic_order": "ferromagnetic"}, "notes_on_the_results": {"notes": ["Spin–orbit coupling is added to the collinear state by second variation. In r²SCAN the spin moments within atomic spheres are Mn1 3.68, Mn2 3.61, Mn3 3.64, Fe 2.67, As1 −0.15, As2 −0.16 μB. The magnetic atoms are taken to be those of Mn1, Mn2, Mn3 and Fe.", "The easiest direction is [0.20 0 1]. Spins along b cost 0.049 meV per magnetic atom more, and along [1 0 −0.15], the hardest, 0.177. The barrier between the first two is K = 0.235 MJ/m³, to within about 0.044 from the k-points and how they are summed.", "In meV per magnetic atom, the energy along b less that along [0.20 0 1] is made of +0.052 from spin–orbit coupling in second variation with smearing, −0.004 from removing the smearing and +0.001 from the dipolar fields between the atoms (without a sample's shape). Half the change in each element's spin–orbit energy is Mn +0.025, Fe +0.014, As +0.012. That splits what two elements cause together equally between them, and would add up to the first part if second order were exact.", "Orbital moments are means over a site's atoms, projected on orthogonalised (Löwdin) atomic orbitals, in second variation, and positive where parallel to the atom's spin.", "The dipolar part is summed over the spin density of the run without spin–orbit coupling. It leaves out each atom's field on itself, taking an atom to be all the points that lie nearest to it. With touching spheres as the atoms, it would be +0.002 meV per magnetic atom, in place of +0.001.", "In its projected form, r²SCAN sees the spin density only along the direction that is being tested, so a tilt of the spins away from that direction has no exchange field. Symmetry lets the spins cant when they lie along some of these directions. The projected form leaves out the energy of that canting, which can exceed the whole anisotropy, and reverse its sign.", "The finest k-mesh has 8,100 points. The directions' energies are summed on it by tetrahedra, which have no smearing but converge more slowly with the k-mesh. The density, the spin and orbital moments and the elements' shares have a Gaussian smearing of 0.1 eV. The PAW data and the cutoff, of 561 eV, are the defaults of the DFT code.", "The remaining notes are on the crystal's structure and ground state.", "The crystal's relaxation began in space group Pm with 8 atoms in the primitive cell, and ended within 0.03 Å of the higher symmetry of space group P2/m."]}, "run_times": {"this_property": ["r²SCAN single point (8 atoms, 300 k-points, spin-polarised): 32 s on 8 vCPUs (Intel Xeon).", "NumPy and SciPy, dipolar sum over the spin density: 2 s on 8 vCPUs (Intel Xeon).", "r²SCAN single point with force-theorem magnetic anisotropy, continued from the converged state, 2 runs (8 atoms, 300 k-points, spin-polarised): 4.6 min (2,400-point k-mesh for the non-self-consistent bands) and 14 min (8,100-point k-mesh for the non-self-consistent bands) on 8 vCPUs (Intel Xeon).", "Together these used 2.5 vCPU-hours."]}}